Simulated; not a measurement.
{"material": "Cmcm TiSi₂(010) on Pa-3 CuS₂(100)", "family": "joints between two conductors", "design": {"substrate": "CuS2", "film": "TiSi2 Cmcm", "fit": 1}, "method": "One abrupt interface between two stoichiometric slabs in vacuum, at 0 K, with the film strained to the substrate. Indices are on the axes of each space group's standard setting. Each crystal was relaxed beforehand in r²SCAN+rVV10 in VASP. The learned potential PET-MAD ranked its faces and endings, and with D3 chose the arrangement, and but for magnetic metals and some other magnets set the film's thinning and inner displacements and each slab's far face, which DFT holds as they are. r²SCAN+rVV10 in our DFT code (PAW, 480 eV, dipole correction) relaxed up to 6 Å on each side of the interface, and the same atoms of each slab alone, for up to three pairs of endings. The values are those of the pair with the highest work of separation less the cost of its two cuts, which is the potential's less what the bare slabs gain in DFT.", "check_against_measurements": {"summary": "The works were compared with published values for 30 pairs. The 6 pairs of solid elements, whose values rest on estimated surface energies, were 0.27 J/m² off (root mean square), but the 24 of a metal on a carbide, nitride or boride, mostly measured as liquid drops and then raised by 28% (the median by which the solid metals' calculated surface energies exceed their liquids' measured surface tensions), were 1.3 J/m² too high on average, and their differences hardly beat predicting none (1.15 against 1.26 J/m²). The work functions of 41 faces, nearly all of elements, were 0.31 eV off, and 0.11 eV too low on average. Works between other compounds, and the distance, are unchecked. About a fifth of the library was added after this comparison: most of its magnets, ordered alloys and semimetals, every crystal of over 24 atoms, and those with Pr, Nd or a noble gas.", "properties": {"work of separation": {"bar": "missed, with an error in a change of 1.18 J/m², against a bar of 0.45 and 1.44 for predicting no change", "least_change_taken_as_resolved": "1.45 J/m²"}, "contact potential": {"bar": "missed, with an error in a change of 0.41 eV, against a bar of 0.30 and 0.82 for predicting no change", "least_change_taken_as_resolved": "0.45 eV"}}}, "warnings": ["Nothing tests how far the two crystals would react in time, or whether this interface could be grown. Other faces, endings or oxygen contents can give very different values."], "caution": "Some of these results are doubtful; see the notes after them.", "substrate": {"formula": "CuS2", "space_group": "Pa-3", "lattice_lengths_A": [5.761, 5.761, 5.761], "face": "(100)", "cells_in_the_ending": 1, "outer_planes_before_relaxing": "S₂, Cu₂ at 0.6 Å, S₂ at 1.2 Å, S₂ at 2.9 Å", "on_the_relaxed_bare_face": "each element's outermost atom lies at a depth of 0.0 Å for S and 0.7 Å for Cu", "bare_work_function_eV": 5.31}, "film": {"formula": "TiSi2", "space_group": "Cmcm", "lattice_lengths_A": [3.522, 13.501, 3.563], "face": "(010)", "cells_in_the_ending": 1, "outer_planes_before_relaxing": "Ti, Si at 0.6 Å, Si at 2.2 Å, Ti at 2.8 Å", "on_the_relaxed_bare_face": "each element's outermost atom lies at a depth of 0.0 Å for Ti and 0.1 Å for Si", "note": "The lattice lengths are the unstrained crystal's, and the bare levels the strained film's.", "bare_work_function_eV": 3.68}, "fit": "5 cells of TiSi₂(010) on 2 of CuS₂(100), with [10-2] along [011], in 66.4 Å² and 108 atoms; the film is strained by +3.4% and +2.2% in the plane and −1.3% along its normal", "values": {"work_of_separation_J_per_m2": 2.25, "shortest_distance_across_A": 2.33, "contact_potential_eV": -1.63}, "standard_errors": {}, "definitions": {"work_of_separation_J_per_m2": "The energy to part the interface into two relaxed slabs, with the film still strained.", "shortest_distance_across_A": "The shortest distance between an atom of the substrate and one of the film.", "contact_potential_eV": "The film's work function less the substrate's, on the bare faces that join."}, "search": ["the learned potential PET-MAD, with D3's dispersion, relaxed 40 placings of 3 pairs of endings, and has a work of separation of 2.51 J/m² for this one", "CuS₂ ends, before relaxing and in one cell of its face, in S₂, Cu₂ at 0.6 Å, S₂ at 1.2 Å, S₂ at 2.9 Å", "TiSi₂ ends, before relaxing and in one cell of its face, in Ti, Si at 0.6 Å, Si at 2.2 Å, Ti at 2.8 Å"], "other_endings": ["in the same DFT with TiSi₂ ending in Si, Ti at 0.6 Å, Si₂ at 2.6 Å, which ranks 0.94 J/m² behind: contact potential −1.04 eV and work of separation 1.29 J/m², with a bare work function of 4.27 eV for TiSi₂ and Si–S nearest across (its joined cell's furthest atom, of S, moved 0.40 Å)", "in the same DFT with TiSi₂ ending in Si₂, Ti at 2.0 Å, Si at 2.6 Å, which ranks 1.11 J/m² behind: contact potential −0.05 eV and work of separation 1.15 J/m², with a bare work function of 5.26 eV for TiSi₂ and Si–S nearest across (its joined cell's furthest atom, of Cu, moved 0.98 Å)"], "bonding": "shortest distance across 2.33 Å (Ti–S, the film's atom first); contacts within 1.17 times their covalent radii and 0.7 Å of both atoms' shortest: Ti–S 15.1 per nm² at 2.33–2.73 Å, Ti–Cu 3.0 per nm² at 2.85–3.08 Å", "structure": {"cell_A": [[5.761, 5.761, 0.0], [-5.761, 5.761, 0.0], [0.0, 0.0, 38.4]], "symbols": "S S Cu Cu S S S S Cu Cu S S S S Cu Cu S S S S Cu Cu S S S S Cu Cu S S S S Cu Cu S S S S Cu Cu S S S S Cu Cu S S Si Si Ti Si Si Ti Si Si Ti Si Si Ti Si Si Ti Si Si Ti Si Si Ti Si Si Ti Si Si Ti Si Si Ti Si Si Ti Si Si Ti Si Si Ti Si Si Ti Si Si Ti Si Si Ti Si Si Ti Si Si Ti Si Si Ti Si Si Ti", "substrate_atoms": 48, "positions_from_the_learned_potential_A": [[3.49, 3.61, 7.59], [-0.62, 6.49, 7.59], [-0.11, 2.95, 8.39], [-2.78, 5.83, 8.39], [2.28, 2.37, 8.66], [0.6, 5.25, 8.66], [3.48, 5.16, 10.57], [-0.6, 8.03, 10.57], [-5.74, 5.76, 11.07], [2.85, 2.88, 11.07], [-3.47, 6.35, 11.69], [0.59, 3.47, 11.69], [-2.26, 9.18, 13.41], [-0.63, 6.38, 13.54], [0.01, 2.84, 14.05], [-2.92, 5.74, 13.86], [-3.44, 7.96, 14.54], [0.57, 5.13, 14.63], [3.41, 5.1, 16.22], [-1.04, 7.63, 17.28], [5.55, 5.58, 16.66], [2.9, 2.94, 16.59], [-4.09, 5.82, 17.84], [0.94, 3.04, 17.73], [-2.27, 3.61, 7.59], [-0.62, 0.73, 7.59], [-0.11, 8.71, 8.39], [2.98, 5.83, 8.39], [2.28, 8.13, 8.66], [-5.17, 5.25, 8.66], [-2.28, 5.16, 10.57], [-0.6, 2.27, 10.57], [0.02, 5.76, 11.07], [2.85, 8.64, 11.07], [2.29, 6.35, 11.69], [0.59, 9.23, 11.69], [-2.28, 3.51, 13.57], [5.17, 6.31, 13.39], [0.06, 8.62, 13.86], [2.85, 5.77, 14.0], [2.28, 8.08, 14.73], [0.6, 10.85, 14.51], [-1.73, 4.45, 17.73], [-0.39, 2.09, 16.32], [0.04, 5.73, 16.73], [3.22, 8.25, 16.93], [2.21, 6.27, 17.52], [0.31, 9.22, 17.61], [0.56, 9.0, 30.81], [-0.6, 6.7, 30.79], [1.13, 7.27, 28.8], [-1.17, 8.42, 28.35], [1.71, 5.54, 26.73], [-0.6, 6.7, 26.15], [1.13, 7.28, 24.22], [-1.17, 8.43, 24.18], [0.57, 9.01, 22.23], [-0.58, 6.7, 21.7], [1.13, 7.24, 20.11], [-0.04, 4.74, 19.41], [-2.9, 7.85, 30.81], [-4.05, 5.55, 30.79], [-2.33, 6.12, 28.8], [1.13, 1.51, 28.35], [-1.75, 4.39, 26.73], [-4.05, 5.54, 26.15], [-2.33, 6.12, 24.22], [1.13, 1.52, 24.18], [-2.89, 7.86, 22.25], [-4.04, 5.56, 21.67], [-2.28, 6.19, 20.15], [-3.48, 3.98, 19.41], [-0.6, 0.93, 30.81], [4.01, 4.4, 30.79], [-0.02, 10.73, 28.8], [3.44, 6.12, 28.35], [0.55, 9.0, 26.73], [4.01, 4.39, 26.15], [-0.02, 10.73, 24.22], [3.43, 6.12, 24.18], [-0.6, 0.95, 22.26], [4.0, 4.4, 21.73], [-0.08, 10.8, 20.17], [-1.07, 8.47, 19.53], [1.71, 5.54, 30.81], [0.56, 3.24, 30.79], [2.28, 3.82, 28.8], [-0.02, 4.97, 28.35], [-2.9, 7.85, 26.73], [0.55, 3.24, 26.15], [2.28, 3.82, 24.22], [-0.03, 4.97, 24.18], [1.68, 5.53, 22.23], [0.55, 3.23, 21.63], [2.35, 3.78, 20.09], [1.15, 1.51, 19.59], [-1.75, 4.39, 30.81], [2.86, 7.85, 30.79], [-1.17, 2.66, 28.8], [-3.48, 3.81, 28.35], [-0.6, 0.94, 26.73], [2.86, 7.85, 26.15], [-1.18, 2.67, 24.21], [-3.48, 3.82, 24.18], [-1.75, 4.39, 22.21], [2.84, 7.84, 21.69], [-1.22, 2.58, 20.1], [3.36, 6.1, 19.6]], "relaxed_positions_A": [[3.49, 3.61, 7.59], [-0.62, 6.49, 7.59], [-0.11, 2.95, 8.39], [-2.78, 5.83, 8.39], [2.28, 2.37, 8.66], [0.6, 5.25, 8.66], [3.48, 5.16, 10.57], [-0.6, 8.03, 10.57], [-5.74, 5.76, 11.07], [2.85, 2.88, 11.07], [-3.47, 6.35, 11.69], [0.59, 3.47, 11.69], [-2.25, 9.17, 13.43], [-0.65, 6.4, 13.62], [-0.01, 2.86, 14.06], [-2.92, 5.77, 13.9], [-3.47, 7.96, 14.56], [0.59, 5.14, 14.66], [3.42, 5.11, 16.17], [-1.01, 7.61, 17.29], [5.57, 5.56, 16.62], [2.93, 2.94, 16.61], [-4.11, 5.81, 17.91], [0.97, 3.07, 17.75], [-2.27, 3.61, 7.59], [-0.62, 0.73, 7.59], [-0.11, 8.71, 8.39], [2.98, 5.83, 8.39], [2.28, 8.13, 8.66], [-5.17, 5.25, 8.66], [-2.28, 5.16, 10.57], [-0.6, 2.27, 10.57], [0.02, 5.76, 11.07], [2.85, 8.64, 11.07], [2.29, 6.35, 11.69], [0.59, 9.23, 11.69], [-2.28, 3.53, 13.59], [5.19, 6.33, 13.39], [0.07, 8.62, 13.88], [2.88, 5.75, 13.96], [2.26, 8.11, 14.74], [0.63, 10.85, 14.49], [-1.72, 4.48, 17.77], [-0.37, 2.09, 16.35], [0.12, 5.68, 16.79], [3.2, 8.29, 16.91], [2.29, 6.27, 17.53], [0.32, 9.24, 17.62], [0.54, 9.02, 30.87], [-0.61, 6.72, 30.85], [1.11, 7.29, 28.86], [-1.19, 8.44, 28.41], [1.69, 5.57, 26.79], [-0.61, 6.72, 26.21], [1.12, 7.3, 24.27], [-1.18, 8.44, 24.26], [0.55, 9.03, 22.27], [-0.6, 6.72, 21.73], [1.11, 7.27, 20.15], [-0.09, 4.8, 19.5], [-2.92, 7.87, 30.87], [-4.07, 5.57, 30.85], [-2.34, 6.14, 28.86], [1.11, 1.53, 28.41], [-1.77, 4.41, 26.79], [-4.07, 5.56, 26.21], [-2.34, 6.14, 24.27], [1.11, 1.54, 24.25], [-2.91, 7.87, 22.28], [-4.07, 5.57, 21.71], [-2.32, 6.2, 20.18], [-3.5, 3.95, 19.48], [-0.61, 0.95, 30.87], [4.0, 4.42, 30.85], [-0.04, 10.75, 28.86], [3.42, 6.14, 28.41], [0.54, 9.02, 26.79], [3.99, 4.41, 26.21], [-0.04, 10.75, 24.28], [3.41, 6.14, 24.26], [-0.61, 0.96, 22.31], [3.99, 4.42, 21.77], [-0.09, 10.8, 20.18], [-1.11, 8.49, 19.55], [1.69, 5.56, 30.87], [0.54, 3.27, 30.85], [2.27, 3.84, 28.86], [-0.04, 4.99, 28.41], [-2.92, 7.87, 26.79], [0.54, 3.26, 26.21], [2.26, 3.84, 24.26], [-0.04, 4.99, 24.24], [1.67, 5.56, 22.28], [0.53, 3.26, 21.68], [2.31, 3.82, 20.14], [1.12, 1.53, 19.64], [-1.77, 4.41, 30.87], [2.84, 7.87, 30.85], [-1.19, 2.68, 28.86], [-3.49, 3.84, 28.41], [-0.61, 0.96, 26.79], [2.84, 7.87, 26.21], [-1.19, 2.69, 24.26], [-3.5, 3.84, 24.25], [-1.77, 4.42, 22.27], [2.83, 7.87, 21.73], [-1.22, 2.61, 20.15], [3.37, 6.14, 19.69]], "largest_force_eV_per_A": 0.026}, "notes_on_the_results": {"warnings": ["The joined cell has rearranged, moving an atom of S in CuS₂ by 1.8 Å, and another search could end elsewhere.", "The crystals have begun to react or mix, and the values include that. These atoms have lost at least half of their shortest bonds to their own crystal, and are bonded to the other: 2 S of CuS₂ (from S to Ti)."]}, "run_times": ["structure search with the learned potential PET-MAD and D3 (108 atoms): 249 s on 16 vCPUs (AMD EPYC).", "r²SCAN+rVV10 relaxation of a slab in our DFT code, 7 runs (48 to 108 atoms): 23 to 397 s each on 16 vCPUs (AMD EPYC, Intel Xeon).", "r²SCAN+rVV10 single point of a slab in our DFT code, 7 runs (48 to 108 atoms): 34 to 147 s each on 16 vCPUs (AMD EPYC, Intel Xeon)."]}